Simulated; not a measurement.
{"formula": "ZrO2", "space_group": "P4_2/nmc", "property": "point defect", "of": {"defect": "interstitial H"}, "method": {"name": "r²SCAN supercell at one k-point, searched from several starting structures in PBEsol, corrected for its size, and set against HSE06's band edges, with the energies of the states that are stable or nearly so from a larger supercell of 144 atoms", "program": "VASP 6.6.1, with our DFT code for the band edges and the permittivity, and pydefect 0.10.1 for the correction", "known_error": "Hydrogen's levels were 0.07 eV from measured ones on average in eight semiconductors, though in wide gaps it came out deep where a shallow state is also seen; formation energies were 0.5 eV off for Schottky and Frenkel pairs, nearly all in halides, and a like calculation of neutral oxygen vacancies was 0.8 eV off; those tests had no larger supercell."}, "notes": ["Charges from +1 to −1 were calculated, in a supercell of 60 atoms whose images lie 9.6 Å apart. There, at one mean-value k-point, away from Γ, VASP relaxed twelve defect structures with PBEsol, and then, with r²SCAN, the best at each charge that the defect held. A relaxation stops, often at its first step in the second functional, once it is predicted to gain under 4 meV more in the first or 8 meV in the second, and that gain is counted. One that runs out of steps may have up to 50 meV left. The size correction (after Kumagai and Oba) uses a static permittivity of 18 to 75 by axis.", "The remaining notes are on the crystal's structure and ground state.", "The gap in r²SCAN is typically 20 to 30% too narrow, by our tests."], "caution": "Some of these results are doubtful; see the notes after them.", "values": {"host_band_gap_eV": 5.71, "stable_charges": [1, -1], "transition_levels": [{"charges": "+1/-1", "above_valence_band_eV": 4.0, "below_conduction_band_eV": 1.7}], "formation_energy_with_fermi_level_at_valence_band_top_eV": {"+1": -1.63, "-1": 6.37}, "formation_energy_with_fermi_level_in_mid_gap_eV": 1.22, "growth_for_these_energies": {"favours_the_defect": "most", "chemical_potentials_from_elements_at_0_K_eV": {"H": -0.71}, "in_equilibrium_with": ["H₂ gas at 1000 K and 1 bar"]}}, "structure": {"origin_choice": 2, "cell": {"a": 3.601, "c": 5.228}, "sites": [["Zr", "2a", 0.75, 0.25, 0.75], ["O", "4d", 0.25, 0.25, 0.0532]], "relaxed_in": "r²SCAN", "starting_structure": "a calculated one from the Materials Project"}, "ground_state": {"method": "r²SCAN", "program": "our DFT code", "energy_above_hull_meV_per_atom": 27, "magnetic_order": "none"}, "notes_on_the_results": {"notes": ["Aligned by the mean electrostatic potential, HSE06's valence-band top lies 0.73 eV below r²SCAN's, and its conduction-band bottom 0.39 eV above r²SCAN's, whose gap is 4.59 eV with the supercell's settings. Unless it is said below, a deep level stays put while those edges move, so its depth changes by that edge's shift.", "With r²SCAN, VASP also relaxed the states that are stable or nearly so in a larger supercell, of 144 atoms whose images lie 12.7 Å apart, and corrected them likewise. That changed their energies by 0.00 eV at +1, −0.01 eV at 0 and −0.02 eV at −1. The results include those changes, while the structures and any other state's energy are the first cell's. Counting from the valence-band top, the first cell alone gave (+1/−1) at 4.01 eV.", "The level (+1/−1) takes more than one electron at once (negative U), and there the charge 0 lies 1.20 eV higher.", "At a charge of +1, it has 1 O at 1.03 Å. At a charge of −1, it has 2 Zr at 2.08 to 2.12 Å and 7 O at 2.16 to 2.46 Å.", "With the Fermi level at the valence-band top, the formation energy is 3.57 eV at a charge of 0. By these runs that charge is never stable.", "H₂ is taken as no richer than at 1000 K and 1 bar, and all else is at 0 K. Steam and hydrogen's other gaseous compounds are counted only as solids at 0 K, so in a crystal that hydrogen reduces easily the true formation energy is higher. With the Fermi level less than 1.63 eV above the valence-band top its energy is below zero, so it would form until it had pushed the Fermi level back.", "Only the nearest neighbours are listed, so longer bonds may be left out. HSE06 often makes so wide a gap too narrow, by a few tenths of an eV or, in the widest, by over 2 eV, so levels may lie further from one edge or both than is given, and one just inside the true gap may be missed. The edges' error also passes into the formation energies of charged states, and of those with a shallow or localised carrier.", "The remaining notes are on the crystal's structure and ground state.", "The crystal lies 27 meV per atom above another structure of this formula, a measured one (COD 2300296) in space group P2_1/c."]}, "run_times": {"this_property": ["Our DFT code, r²SCAN single point (6 atoms, 150 k-points): 6 s on 4 vCPUs (Intel Xeon).", "Our DFT code, HSE06 single point with band energies (6 atoms, 72 k-points, bands at 4 k-points): 11 s on 16 vCPUs (AMD EPYC).", "Our DFT code, r²SCAN single point with band energies (6 atoms, 256 k-points, bands at 4 k-points): 9 s on 4 vCPUs (Intel Xeon).", "Our DFT code, r²SCAN DFPT Γ-point phonons, permittivity and Born charges with their ground state (6 atoms, 150 k-points, further k-points of its own for the field's response): 19 s on 4 vCPUs (AMD EPYC).", "pydefect, finite-size charge corrections, 19 runs: 2 to 5 s each on 4 vCPUs, summing to 44 s.", "Its runs, timed or not, include those on the perfect crystal, and any on an element, but not those behind its hull of competing phases."]}}